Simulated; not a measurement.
{"property": "migration barrier, by several methods", "host": "SiC", "host_structure": "4H", "defect": "interstitial Hf", "charge": 0, "unpaired_electrons": 0, "definition": "The highest point of the lowest path that was found on which the guest can travel without end in at least one direction, counted from the defect's lowest form (a form is a relaxed local minimum), at a fixed charge and spin. As for diffusion in equilibrium, the path needn't pass through that form, though a guest that starts there has to get out of it first. The guest may take a host atom's site while that atom stays beside it (within 3.3 Å for the lowest form, unless the path has a lower one, and about 4.7 Å on the way, or 0.3 Å more in the larger cell). It leaves out the energy to form the defect, and any trapping at others. That path is r²SCAN's, for travel within the (0 0 1) plane. A rough first look in r²SCAN tried the charges +4, +3, +2, +1 and 0. This one was taken as the lowest of those over part of the gap. It needn't be the stable one at a given Fermi level.", "in_every_method": "The structures are r²SCAN's, in fixed supercells on the host's r²SCAN lattice, and the other methods' values are at those. A method shares the doubts of those that it builds on. There is no zero-point, thermal or spin–orbit term, and the two functionals have no added dispersion term. The values are for supercells with no spin polarisation, and a state with opposite moments on two parts of the defect can be lower.", "check_against_measurements": "Only the two functionals were set against measurements of anything like this defect. The search can miss a lower form or path, which no later method would mend, and a measured barrier can include trapping or be along a harder direction.", "methods": [{"method": "r²SCAN", "program": "dft", "how": "Plane-wave PAW DFT, on the host's r²SCAN lattice, with the supercell fixed and all atoms free. Forms were relaxed from many starts and joined by climbing-image elastic bands, in r²SCAN at 420 eV, in 96 sites with one mean-value k-point. The search then went on from its low forms and hops in 400 sites with one mean-value k-point. In all it took 341 relaxations and 319 bands in r²SCAN. r²SCAN's barrier is from single points on the deciding structures, at 520 eV with 2×2×2 k-points. Those runs were made earlier, and aren't among the times below.", "known_error": "It missed 10 loosely measured barriers of interstitials, most in nitrides, by 0.43 eV on average (at worst 1.15 too low).", "doubts": ["Some of these results are doubtful; see the notes after them."], "barrier_eV": 1.98, "notes_on_the_results": {"doubts": ["The lowest form's or the saddle's largest moves, in the smaller cell and then in HSE06, add up to over 0.8 Å, so HSE06's value is less sure. That was in the earlier runs, in which HSE06 also relaxed the structures."]}}, {"method": "HSE06", "program": "dft", "how": "r²SCAN's value, plus the change from r²SCAN to HSE06 in self-consistent single points, in 96 sites at 520 eV with one mean-value k-point.", "known_error": "With its own structures it did about as well as r²SCAN on those.", "barrier_eV": 1.96}, {"method": "RPA+ on r²SCAN's orbitals", "program": "dft", "how": "r²SCAN's value, plus the change from r²SCAN to exact exchange with random-phase correlation and a local short-range correction, evaluated once on r²SCAN's orbitals. That is for the whole cell of 96 sites at 500 eV, without the cores' correlation, at the one k-point (½, ½, 0).", "known_error": "It wasn't checked on this sort of defect, and was no nearer than r²SCAN to other guests' measured barriers. Another k-point moved its change by up to 0.24 eV in a test with a small gap, and by 0.03 or less in four others.", "barrier_eV": 1.75, "each_run_with_its_scf": ["10.2 minutes on 32 vCPUs, with 18 GiB", "11.5 minutes on 32 vCPUs, with 18 GiB"]}, {"method": "RPA+ on HSE06's orbitals", "program": "dft", "how": "HSE06's value, plus the change from HSE06 to exact exchange with random-phase correlation and a local short-range correction, evaluated once on HSE06's orbitals. That is for the whole cell of 96 sites at 500 eV, without the cores' correlation, at the one k-point (½, ½, 0).", "known_error": "It wasn't checked on this sort of defect, and was no nearer than r²SCAN to other guests' measured barriers. Other k-points moved its change by up to 0.05 eV in five hops in Si and Ge.", "barrier_eV": 1.76, "each_run_with_its_scf": ["14.6 minutes on 32 vCPUs, with 22 GiB", "15.7 minutes on 32 vCPUs, with 22 GiB"]}, {"method": "CCSD(T) embedded in RPA+", "program": "dft", "how": "The value in RPA+ on HSE06's orbitals, plus the change when coupled cluster with singles, doubles and perturbative triples replaces it for 82 electrons on and around 1 Hf, 2 Si and 7 C, in the same cell and at the same k-point. It keeps about 8 to 11 virtual natural orbitals for each occupied one, with an MP2 correction for more. The rest of the crystal stays in RPA+.", "known_error": "It wasn't checked on this sort of defect, and was no nearer than r²SCAN to other guests' measured barriers. A larger region or more virtual orbitals moved it by up to 0.03 eV in five simple closed-shell hops.", "barrier_eV": 1.78, "each_run_with_its_scf_and_rpa": ["78.1 minutes on 60 vCPUs, with 50 GiB", "86.2 minutes on 60 vCPUs, with 50 GiB"]}], "warnings_in_those_runs": {"correlation_precision": "With these settings, the correlated method runs partly below double precision."}, "structures": {"about": "r²SCAN's places in the smaller cell, in Å, of the atoms near the change, at the minimum and then at the saddle, where like atoms are paired by nearness. The saddle needn't lie beside the minimum, so the arrows needn't show a single hop, and an atom's periodic image may be nearer to the guest than the place that is shown. A star marks CCSD(T)'s region.", "unit_cell_ang": [[3.078, 0.0, 0.0], [-1.539, 2.665, 0.0], [0.0, 0.0, 10.077]], "supercell_ang": [[0.0, 0.0, 10.077], [0.0, 10.661, 0.0], [-9.233, -5.33, 0.0]], "atoms": ["Hf* 0.00 0.00 0.00 → 1.08 0.54 0.61", "Si* -0.56 1.35 3.49 → -1.50 0.89 2.87", "Si* -1.65 0.72 1.75 → -0.92 -0.38 0.74", "C* -1.76 -1.08 -0.45 → -1.94 -1.16 -0.47", "C* -1.43 0.89 4.96 → -1.52 0.88 4.77", "C* -3.20 -0.12 2.06 → -3.04 -0.04 2.18", "C* 0.06 -0.02 2.27 → 0.07 -0.04 2.56", "C* -1.49 2.65 2.16 → -1.48 2.65 2.19", "C* 1.82 -1.05 -0.37 → 1.95 -1.03 -0.45", "C* 0.08 2.04 -0.43 → 0.15 2.11 -0.47", "Si 1.63 0.92 2.83 → 1.61 0.87 3.04", "Si -3.18 -0.10 0.15 → -3.20 -0.03 0.25", "Si 0.12 3.51 2.83 → 0.05 3.54 2.81", "Si 3.18 -0.04 0.30 → 3.40 -0.09 0.21", "Si 1.63 2.71 0.27 → 1.66 2.89 0.21", "Si -1.49 2.66 0.23 → -1.44 2.60 0.29", "Si -1.53 -2.74 0.29 → -1.55 -2.79 0.26", "Si 0.12 -0.07 5.51 → 0.03 -0.04 5.38", "Si -1.49 2.72 5.44 → -1.49 2.65 5.34", "C 3.12 1.73 -0.35 → 3.13 1.75 -0.37", "C 1.63 0.86 4.77 → 1.62 0.88 4.85", "C 3.15 -0.03 2.19 → 3.11 -0.02 2.16", "C 0.07 3.57 4.74 → 0.06 3.53 4.71", "C 1.67 2.68 2.14 → 1.59 2.62 2.16", "C 0.08 -0.04 -2.68 → 0.06 -0.02 -2.79", "C -3.07 1.74 -0.37 → -3.00 1.73 -0.35", "C -1.48 -2.70 2.18 → -1.49 -2.67 2.18", "Si 0.05 -1.80 2.84 → 0.08 -1.84 2.90", "Si 0.08 1.86 -2.24 → 0.08 1.81 -2.24", "Si -1.57 -0.97 -2.26 → -1.53 -0.93 -2.24", "Si 1.69 -0.97 -2.20 → 1.65 -0.92 -2.24", "Si -3.03 3.52 2.82 → -3.01 3.53 2.81", "Si -3.03 -0.02 5.31 → -3.04 -0.02 5.34", "Si -3.04 -1.83 2.79 → -3.04 -1.81 2.83", "Si -4.59 0.87 2.79 → -4.58 0.87 2.82", "Si 1.63 2.67 5.34 → 1.62 2.68 5.36", "Si 1.62 -2.72 0.31 → 1.61 -2.65 0.28"]}, "run_times": ["r²SCAN single point, in the DFT code, 2 runs (97 atoms): 8 to 9 s each on 16 vCPUs (AMD EPYC).", "HSE06 single point, in the DFT code, 2 runs (97 atoms): 30 to 38 s each on 16 vCPUs (AMD EPYC).", "RPA+ single point on r²SCAN's orbitals, in the DFT code, 2 runs (97 atoms): 610 to 689 s each on 32 vCPUs (AMD EPYC).", "RPA+ single point on HSE06's orbitals, in the DFT code, 2 runs (97 atoms): 878 to 946 s each on 32 vCPUs (AMD EPYC).", "CCSD(T) within RPA+ single point on HSE06's orbitals, in the DFT code, 2 runs (97 atoms): 4,687 to 5,175 s each on 60 vCPUs (Intel Xeon)."]}